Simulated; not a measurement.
{"series": "Competing phases: rutile TiO₂ with 5 M for Ti in 8 formula units, with its cations in a quasi-random order, stress-free", "what_changes": "M", "about": "These values are gathered from the members' own records, and the series may have further members that aren't given here. A pair of members is compared in the methods that have both. The methods disagree on it if two put it in opposite orders, each by more than any stated margin, and it's otherwise too close to tell if one is within that margin. Signs are counted likewise. A percentage is null where the mean size is within the margin. Agreement between methods doesn't show that they're right.", "quantities": [{"quantity": "the anatase phase's energy over the rutile one's, in meV per formula unit", "methods_and_checks": ["DFT in VASP at 0 K, in small ordered cells, from structures that the learned potential PET-MAD proposed. Each functional has its own relaxations, but for HSE06, which is on the r²SCAN+rVV10 structures. Of the checks against measurements that bear on such cells, r²SCAN+rVV10 passed none and missed 1, as the members' records say. A doped cell is one arrangement in one shape of cell, either of which can decide the sign of a change. Every method here puts undoped anatase, brookite and α-PbO₂-type TiO₂ below rutile, though all three are measured to lie above it."], "members": [{"member": "Ge", "note": "As the cell repeats, its remaining Ti atoms form endless rows of sites under 4.7 Å apart.", "r²SCAN+rVV10": 158.4, "PBEsol": 87.2, "LDA": 127.3, "HSE06": 72.6}, {"member": "Hf", "note": "As the cell repeats, its remaining Ti atoms form endless rows of sites under 4.7 Å apart.", "r²SCAN+rVV10": 13.6, "PBEsol": -55.5, "LDA": -30.4, "HSE06": -81.6}, {"member": "Sn", "note": "As the cell repeats, its remaining Ti atoms form endless rows of sites under 4.7 Å apart.", "r²SCAN+rVV10": 168.6, "PBEsol": 86.7, "LDA": 125.6, "HSE06": 68.3}, {"member": "Zr", "note": "As the cell repeats, its remaining Ti atoms form endless rows of sites under 4.7 Å apart.", "r²SCAN+rVV10": -1.3, "PBEsol": -69.3, "LDA": -41.9, "HSE06": -94.9}], "agreement": {"margin": 1.5, "all methods": {"on_each_member's_sign": {"agree": 2, "disagree": 1, "too_close_to_tell": 1}, "on_each_pair's_order": {"agree": 5, "disagree": 1}}, "PBEsol against r²SCAN+rVV10": {"on_each_member's_sign": {"agree": 2, "disagree": 1, "too_close_to_tell": 1}, "on_each_pair's_order": {"agree": 5, "disagree": 0, "too_close_to_tell": 1}, "mean_difference": -72.5, "mean_absolute_difference_as_percent_of_the_mean_size": 84.9, "mean_absolute_difference_in_changes_between_members_as_percent_of_their_mean_size": 6.7}, "LDA against r²SCAN+rVV10": {"on_each_member's_sign": {"agree": 2, "disagree": 1, "too_close_to_tell": 1}, "on_each_pair's_order": {"agree": 5, "disagree": 1}, "mean_difference": -39.7, "mean_absolute_difference_as_percent_of_the_mean_size": 46.4, "mean_absolute_difference_in_changes_between_members_as_percent_of_their_mean_size": 6.3}, "HSE06 against r²SCAN+rVV10": {"on_each_member's_sign": {"agree": 2, "disagree": 1, "too_close_to_tell": 1}, "on_each_pair's_order": {"agree": 5, "disagree": 1}, "mean_difference": -93.7, "mean_absolute_difference_as_percent_of_the_mean_size": 109.7, "mean_absolute_difference_in_changes_between_members_as_percent_of_their_mean_size": 6.9}}}, {"quantity": "the α-PbO₂-type phase's energy over the rutile one's, in meV per formula unit", "methods_and_checks": ["DFT in VASP at 0 K, in small ordered cells, from structures that the learned potential PET-MAD proposed. Each functional has its own relaxations, but for HSE06, which is on the r²SCAN+rVV10 structures. Of the checks against measurements that bear on such cells, r²SCAN+rVV10 passed none and missed 1, as the members' records say. A doped cell is one arrangement in one shape of cell, either of which can decide the sign of a change. Every method here puts undoped anatase, brookite and α-PbO₂-type TiO₂ below rutile, though all three are measured to lie above it."], "members": [{"member": "Ge", "note": "As the cell repeats, its remaining Ti atoms form endless rows of sites under 4.7 Å apart.", "r²SCAN+rVV10": 17.1, "PBEsol": 15.0, "LDA": 4.9, "HSE06": 36.6}, {"member": "Hf", "note": "As the cell repeats, its remaining Ti atoms form endless rows of sites under 4.7 Å apart.", "r²SCAN+rVV10": -43.1, "PBEsol": -36.8, "HSE06": -19.9}, {"member": "Sn", "note": "As the cell repeats, its remaining Ti atoms form endless rows of sites under 4.7 Å apart.", "r²SCAN+rVV10": -6.8, "PBEsol": -4.7, "LDA": -13.2, "HSE06": 11.8}, {"member": "Zr", "note": "It has no value, as its own record explains."}], "agreement": {"margin": 1.5, "all methods": {"on_each_member's_sign": {"agree": 2, "disagree": 1}, "on_each_pair's_order": {"agree": 3, "disagree": 0}}, "PBEsol against r²SCAN+rVV10": {"on_each_member's_sign": {"agree": 3, "disagree": 0}, "on_each_pair's_order": {"agree": 3, "disagree": 0}, "mean_difference": 2.1, "mean_absolute_difference_as_percent_of_the_mean_size": 15.7, "mean_absolute_difference_in_changes_between_members_as_percent_of_their_mean_size": 14.0}, "HSE06 against r²SCAN+rVV10": {"on_each_member's_sign": {"agree": 2, "disagree": 1}, "on_each_pair's_order": {"agree": 3, "disagree": 0}, "mean_difference": 20.4, "mean_absolute_difference_as_percent_of_the_mean_size": 91.5, "mean_absolute_difference_in_changes_between_members_as_percent_of_their_mean_size": 7.6}, "LDA against r²SCAN+rVV10": {"on_each_member's_sign": {"agree": 2, "disagree": 0}, "on_each_pair's_order": {"agree": 1, "disagree": 0}, "mean_difference": -9.3, "mean_absolute_difference_as_percent_of_the_mean_size": 77.8, "mean_absolute_difference_in_changes_between_members_as_percent_of_their_mean_size": 24.3}}}, {"quantity": "the brookite phase's energy over the rutile one's, in meV per formula unit", "methods_and_checks": ["DFT in VASP at 0 K, in small ordered cells, from structures that the learned potential PET-MAD proposed. Each functional has its own relaxations, but for HSE06, which is on the r²SCAN+rVV10 structures. Of the checks against measurements that bear on such cells, r²SCAN+rVV10 passed none and missed 1, as the members' records say. A doped cell is one arrangement in one shape of cell, either of which can decide the sign of a change. Every method here puts undoped anatase, brookite and α-PbO₂-type TiO₂ below rutile, though all three are measured to lie above it."], "members": [{"member": "Ge", "note": "As the cell repeats, its remaining Ti atoms form endless rows of sites under 4.7 Å apart.", "r²SCAN+rVV10": 84.0, "PBEsol": 56.0, "LDA": 68.6, "HSE06": 59.6}, {"member": "Hf", "note": "As the cell repeats, its remaining Ti atoms form endless rows of sites under 4.7 Å apart.", "r²SCAN+rVV10": 0.0, "PBEsol": -28.2, "LDA": -22.9, "HSE06": -28.0}, {"member": "Sn", "note": "As the cell repeats, its remaining Ti atoms form endless rows of sites under 4.7 Å apart.", "r²SCAN+rVV10": 111.5, "PBEsol": 79.8, "LDA": 93.5, "HSE06": 81.0}, {"member": "Zr", "note": "As the cell repeats, its remaining Ti atoms form endless rows of sites under 4.7 Å apart.", "r²SCAN+rVV10": -17.9, "PBEsol": -43.8, "LDA": -37.4, "HSE06": -43.7}], "agreement": {"margin": 1.5, "all methods": {"on_each_member's_sign": {"agree": 3, "disagree": 0, "too_close_to_tell": 1}, "on_each_pair's_order": {"agree": 6, "disagree": 0}}, "PBEsol against r²SCAN+rVV10": {"on_each_member's_sign": {"agree": 3, "disagree": 0, "too_close_to_tell": 1}, "on_each_pair's_order": {"agree": 6, "disagree": 0}, "mean_difference": -28.4, "mean_absolute_difference_as_percent_of_the_mean_size": 53.3, "mean_absolute_difference_in_changes_between_members_as_percent_of_their_mean_size": 3.7}, "LDA against r²SCAN+rVV10": {"on_each_member's_sign": {"agree": 3, "disagree": 0, "too_close_to_tell": 1}, "on_each_pair's_order": {"agree": 6, "disagree": 0}, "mean_difference": -19.0, "mean_absolute_difference_as_percent_of_the_mean_size": 35.5, "mean_absolute_difference_in_changes_between_members_as_percent_of_their_mean_size": 5.1}, "HSE06 against r²SCAN+rVV10": {"on_each_member's_sign": {"agree": 3, "disagree": 0, "too_close_to_tell": 1}, "on_each_pair's_order": {"agree": 6, "disagree": 0}, "mean_difference": -27.2, "mean_absolute_difference_as_percent_of_the_mean_size": 50.9, "mean_absolute_difference_in_changes_between_members_as_percent_of_their_mean_size": 4.3}}}, {"quantity": "its energy over the compounds into which it could split, in meV per formula unit", "methods_and_checks": ["DFT in VASP at 0 K, in small ordered cells, from structures that the learned potential PET-MAD proposed. Each functional has its own relaxations, but for HSE06, which is on the r²SCAN+rVV10 structures. For such cells it has no check against measurements. A doped cell is one arrangement in one shape of cell, either of which can decide the sign of a change."], "members": [{"member": "Ge", "note": "As the cell repeats, its remaining Ti atoms form endless rows of sites under 4.7 Å apart.", "r²SCAN+rVV10": 73.4, "PBEsol": 65.1, "LDA": 71.3, "HSE06": 74.2}, {"member": "Sn", "note": "As the cell repeats, its remaining Ti atoms form endless rows of sites under 4.7 Å apart.", "r²SCAN+rVV10": 79.4, "PBEsol": 81.4, "LDA": 88.2, "HSE06": 79.2}], "agreement": {"margin": 1.5, "all methods": {"on_each_member's_sign": {"agree": 2, "disagree": 0}, "on_each_pair's_order": {"agree": 1, "disagree": 0}}, "PBEsol against r²SCAN+rVV10": {"on_each_member's_sign": {"agree": 2, "disagree": 0}, "on_each_pair's_order": {"agree": 1, "disagree": 0}, "mean_difference": -3.15, "mean_absolute_difference_as_percent_of_the_mean_size": 6.7, "mean_absolute_difference_in_changes_between_members_as_percent_of_their_mean_size": 171.7}, "LDA against r²SCAN+rVV10": {"on_each_member's_sign": {"agree": 2, "disagree": 0}, "on_each_pair's_order": {"agree": 1, "disagree": 0}, "mean_difference": 3.35, "mean_absolute_difference_as_percent_of_the_mean_size": 7.1, "mean_absolute_difference_in_changes_between_members_as_percent_of_their_mean_size": 181.7}, "HSE06 against r²SCAN+rVV10": {"on_each_member's_sign": {"agree": 2, "disagree": 0}, "on_each_pair's_order": {"agree": 1, "disagree": 0}, "mean_difference": 0.3, "mean_absolute_difference_as_percent_of_the_mean_size": 0.7, "mean_absolute_difference_in_changes_between_members_as_percent_of_their_mean_size": 16.7}}}, {"quantity": "the baddeleyite-type phase's energy over the rutile one's, in meV per formula unit", "methods_and_checks": ["DFT in VASP at 0 K, in small ordered cells, from structures that the learned potential PET-MAD proposed. Each functional has its own relaxations, but for HSE06, which is on the r²SCAN+rVV10 structures. Of the checks against measurements that bear on such cells, r²SCAN+rVV10 passed none and missed 1, as the members' records say. A doped cell is one arrangement in one shape of cell, either of which can decide the sign of a change. Every method here puts undoped anatase, brookite and α-PbO₂-type TiO₂ below rutile, though all three are measured to lie above it."], "members": [{"member": "Hf", "note": "As the cell repeats, its remaining Ti atoms form endless rows of sites under 4.7 Å apart.", "r²SCAN+rVV10": -65.7, "PBEsol": -83.8, "LDA": -145.5, "HSE06": 8.8}, {"member": "Zr", "note": "As the cell repeats, its remaining Ti atoms form endless rows of sites under 4.7 Å apart.", "r²SCAN+rVV10": -92.3, "PBEsol": -108.4, "LDA": -165.4, "HSE06": -34.8}], "agreement": {"margin": 1.5, "all methods": {"on_each_member's_sign": {"agree": 1, "disagree": 1}, "on_each_pair's_order": {"agree": 1, "disagree": 0}}, "PBEsol against r²SCAN+rVV10": {"on_each_member's_sign": {"agree": 2, "disagree": 0}, "on_each_pair's_order": {"agree": 1, "disagree": 0}, "mean_difference": -17.1, "mean_absolute_difference_as_percent_of_the_mean_size": 21.6, "mean_absolute_difference_in_changes_between_members_as_percent_of_their_mean_size": 7.5}, "LDA against r²SCAN+rVV10": {"on_each_member's_sign": {"agree": 2, "disagree": 0}, "on_each_pair's_order": {"agree": 1, "disagree": 0}, "mean_difference": -76.5, "mean_absolute_difference_as_percent_of_the_mean_size": 96.8, "mean_absolute_difference_in_changes_between_members_as_percent_of_their_mean_size": 25.2}, "HSE06 against r²SCAN+rVV10": {"on_each_member's_sign": {"agree": 1, "disagree": 1}, "on_each_pair's_order": {"agree": 1, "disagree": 0}, "mean_difference": 66.0, "mean_absolute_difference_as_percent_of_the_mean_size": 83.5, "mean_absolute_difference_in_changes_between_members_as_percent_of_their_mean_size": 63.9}}}]}